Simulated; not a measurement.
{"formula": "Sc3CrC4", "space_group": "Immm", "property": "altermagnetism and spin splitting", "method": {"name": "r²SCAN", "program": "dft", "known_error": "Its classing of a given order agreed with a second analysis for all 137 antiferromagnets in our tests, so it is as sure as the calculated order and structure."}, "notes": ["In the calculated order, spins are opposed in all of the Cr–Cr pairs at 3.41 Å and in none at 4.45 Å. The real crystal's pattern can be another.", "The remaining notes are on the crystal's structure and ground state.", "r²SCAN can give a metal moments that are too large, or that the real one lacks, and can choose the wrong order."], "values": {"is_altermagnet": false, "largest_spin_moment_within_a_sphere_μB": 2.26}, "structure": {"cell": {"a": 3.408, "b": 4.453, "c": 12.168}, "sites": [["Sc", "2a", 0, 0, 0], ["Sc", "4j", 0.5, 0, 0.3089], ["Cr", "2c", 0.5, 0.5, 0], ["C", "8l", 0, 0.3366, 0.3741]], "relaxed_in": "r²SCAN", "starting_structure": "a calculated one, made by putting other elements into a structure from the Materials Project or the Crystallography Open Database and relaxing it with the learned potential PET-OMat"}, "ground_state": {"method": "r²SCAN", "program": "dft", "energy_above_hull_meV_per_atom": 0, "magnetic_order": "antiferromagnetic"}, "notes_on_the_results": {"notes": ["It isn't an altermagnet, since a translation takes one spin's atoms to the other's, which makes the two spins' bands the same at every k-point. None of the orders that were searched is one."]}}